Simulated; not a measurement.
{"film": "organosilicate glass (SiCOH) with one methyl group to each Si", "guest": "W", "charge": "+1", "method": "Plane-wave PAW DFT in our DFT code, at Γ, in fixed periodic cells with one added atom of the guest. Many starts were proposed by a learned potential, and r²SCAN found every structure here, with a cutoff of 330 eV, coarse grids and a held total spin. Energies are single points at those structures, with a free spin and the program's search for lower electronic states, in r²SCAN, r²SCAN+rVV10 and PBEsol at 570 eV, and in HSE06 and DD-PBE0 at 510 eV. (The cutoffs are smooth, and the program's warnings quote their upper ends, 10% higher.) Another method may prefer another site, spin or path than r²SCAN's. DD-PBE0 is PBE0 with 1/ε∞ of exact exchange, here 0.47. A full shell with a wide gap was tested for a magnetic state only in r²SCAN. There is no spin–orbit coupling, and no thermal or zero-point term. A cell's highest filled and lowest empty Kohn–Sham levels are given where they lie at the guest, shifted for its images, which can put them outside the gap.", "cells": "The film is modelled by 5 periodic cells, with no surface, which were chosen from 12 for a low energy and a wide gap. Each was built from chosen groups, with no dangling bond, by Wooten, Winer and Weaire's bond switching on our own rough springs, at a chosen 1.3 g/cm³, so its chemistry is assumed, and a deposited film has more defects. The learned potential PET-MAD-S 1.6 then relaxed each, with or without a brief anneal, and kept whichever of 70 or more local disturbances lowered it, and r²SCAN+rVV10 relaxed it to zero stress. This record uses 3 of them.", "check_against_measurements": "This film and charge haven't been checked. In the method's main check, which it missed, singly charged ions' barriers in SiO₂ and As₂Se₃ were about a quarter too low. Six looser comparisons were from 56% too low to 31% too high, and four disputed or doubtful measurements were missed by factors of 2 to 9.", "known_errors": "Cells' barriers scatter by a median 21% of their mean. A missed chain leaves a barrier too high, and a missed site too low. Searched twice as hard from another seed, 11 barriers under 2.8 eV moved by a mean of 7% (37% at worst). Higher ones are usually too high: 11 moved by a mean of 12% (39% at worst), mostly downwards. The RPA, at r²SCAN's structures, differed from 113 full shells' barriers by a mean of 4%, and VASP's r²SCAN from 14 barriers by 1%. In cells four times as large, 9 barriers at charge +1 moved by a mean of 1.4%, and 3 other saddles weren't found again. Real films have rarer and deeper traps, and other defects, than a few small cells do.", "film_alone": {"atoms_in_a_cell": {"Si": 22, "C": 22, "O": 33, "H": 66}, "density_g_per_cm3": 1.5, "r²SCAN_permittivity_at_Γ_as_a_median_of_three_cells": {"static": 3.07, "optical": 2.14}, "gap_at_Γ_eV": {"r²SCAN": 6.06, "r²SCAN+rVV10": 5.91, "PBEsol": 5.47, "HSE06": 6.88, "DD-PBE0": 9.55}}, "definitions": "A cell's barrier is the highest top on the lowest chain of hops found that takes the guest from its lowest site to a site at least 10 Å away, and counts from the lowest site. The search, in r²SCAN, pulled the guest from the low sites in many directions, ran elastic bands between some of them, converged the saddles that mattered, and relaxed to both sides of each. The other methods were run only at the first site and r²SCAN's one or two highest tops, so they can miss their own highest. It's that atom's own barrier, with no field and no other defect. The charge is the whole cell's, and the barrier has no correction for its images. The film's strain energy is that of its atoms as they stand, with the guest taken away, over the untouched film. Its lasting change compares the last site with the first, each emptied and relaxed. Two of the film's atoms count as bonded up to 0.33 Å over their covalent radii's sum, unless both are Si, Ge, B or P and they share two or more N, O or C neighbours. A bond is listed as broken or made only if their distance also changes by over 0.5 Å, and a metal's contacts with metals, Si or Ge aren't listed.", "this_charge's_mean_energy_over_the_stablest_at_mid-gap_eV": {"r²SCAN": 0.72, "HSE06": 0.39}, "mean_barrier_eV": {"r²SCAN+rVV10": 4.9, "PBEsol": 4.56, "HSE06": 5.18, "DD-PBE0": 5.47}, "methods_spread_percent_of_r²SCAN's": 18, "methods_agree_on_the_cells'_order": true, "rates": {"about": "log₁₀ of the rate a second of such a move, from each method's mean barrier, with an assumed prefactor of 10¹³ a second, no field, and the film and the charge unchanged. An error of 0.2 eV is 1.5 powers of ten at 400 °C.", "100 °C": {"r²SCAN": -53.9, "r²SCAN+rVV10": -53.2, "PBEsol": -48.6, "HSE06": -57.0, "DD-PBE0": -60.9, "r²SCAN's_slowest_and_fastest_cells": [-81.5, -22.1]}, "400 °C": {"r²SCAN": -24.1, "r²SCAN+rVV10": -23.7, "PBEsol": -21.1, "HSE06": -25.8, "DD-PBE0": -28.0, "r²SCAN's_slowest_and_fastest_cells": [-39.4, -6.5]}}, "by_cell": {"cell 1": {"search": "213 pulls (23 of them drawing together atoms of the film that had lost a bond) and 3 bands met 198 sites and 6 converged saddles, in 14,606 force calls, of which the last 8,164 gained little or nothing.", "barrier_eV": {"r²SCAN+rVV10": 5.22, "PBEsol": 4.67, "HSE06": 5.4, "DD-PBE0": 5.72}, "r²SCAN": {"lowest_site": {"film's_bonds_changed": {"broken": {"C–H": 2}}, "neighbours_Å": "H 1.69, H 1.69, C 1.82, H 1.93, O 2.13, O 2.25", "guest's_Bader_charge_e": 1.81, "cell's_moment_μB": 1.0, "guest's_Hirshfeld_moment_μB": 0.94, "highest_filled_level": {"over_the_film's_valence_edge_eV": 0.45, "share_on_the_guest": 0.64}, "lowest_empty_level": {"over_the_film's_valence_edge_eV": 2.81, "share_on_the_guest": 0.6}, "film's_strain_energy_eV": 10.06, "atoms_within_3.6_Å_of_the_guest_xyz": "H -0.62 -1.50 0.47; H -1.37 0.75 0.66; C -0.58 0.14 -1.72; H -1.11 -0.82 -1.35; O 1.22 1.17 1.30; O 2.09 -0.81 0.25; Si 2.54 0.13 1.56; H 1.94 0.85 -2.36; O 0.99 3.10 -0.40; Si 1.05 2.88 1.20; H -3.06 -1.42 0.25; H 1.55 -1.76 -2.65; Si 2.78 -2.13 -0.55; H -1.28 2.73 1.89"}, "highest_top": {"distance_from_the_lowest_site_Å": 4.1, "film's_bonds_changed_since_then": "none", "neighbours_Å": "H 1.69, H 1.72, C 1.83, O 2.06, O 2.14", "guest's_Bader_charge_e": 1.9, "cell's_moment_μB": 1.0, "guest's_Hirshfeld_moment_μB": 0.9, "highest_filled_level": {"over_the_film's_valence_edge_eV": 0.65, "share_on_the_guest": 0.59}, "lowest_empty_level": {"over_the_film's_valence_edge_eV": 2.45, "share_on_the_guest": 0.55}, "film's_strain_energy_eV": 14.65, "atoms_within_3.6_Å_of_the_guest_xyz": "H -0.45 -0.08 1.63; H -1.16 1.25 -0.24; C -0.74 -1.44 -0.85; O 1.75 -0.88 0.65; O 1.55 0.37 -1.43; H -1.67 -1.51 -0.24; Si 2.71 -0.66 -0.71; H 0.71 2.74 0.54; H -0.71 1.49 2.59; H -2.48 -0.53 1.93; Si 0.93 0.34 -3.06; H -1.40 1.14 -2.79; Si -0.48 -2.27 -2.49; O 0.46 -1.21 -3.30; C -0.46 1.53 -3.16"}, "hops": [{"top_is": "the highest point of a pull or a band, as no saddle converged", "neighbours_at_the_top_Å": "H 1.69, H 1.72, C 1.83, O 2.06, O 2.14", "next_site_eV": 1.18, "neighbours_there_Å": "H 1.70, H 1.70, C 1.84, O 2.08, O 2.18", "guest_moves_Å": 3.2, "film's_largest_move_Å": 4.9}, {"top_eV": 2.81, "top_is": "the highest point of a pull or a band, as no saddle converged", "neighbours_at_the_top_Å": "H 1.65, H 1.70, C 1.78, O 2.11", "next_site_eV": 0.66, "neighbours_there_Å": "H 1.67, H 1.69, C 1.82, O 2.21, O 2.44, O 2.45", "guest_moves_Å": 2.5, "film's_largest_move_Å": 3.2}, {"top_eV": 2.81, "neighbours_at_the_top_Å": "H 1.66, H 1.67, C 1.78, H 2.36, H 2.38, H 2.48", "next_site_eV": 1.94, "neighbours_there_Å": "H 1.68, H 1.68, C 1.88, H 2.01, O 2.09", "guest_moves_Å": 3.3, "film's_largest_move_Å": 4.7, "lesser_sites_passed": 1}, {"top_eV": 4.03, "top_is": "the highest point of a pull or a band, as no saddle converged", "neighbours_at_the_top_Å": "H 1.67, H 1.69, C 2.04, H 2.05, C 2.28, O 2.61", "next_site_eV": 2.05, "neighbours_there_Å": "H 1.69, H 1.69, C 1.88, H 1.95, O 2.12, H 2.25", "guest_moves_Å": 0.4, "film's_largest_move_Å": 2.5, "lesser_sites_passed": 2}, {"top_eV": 4.01, "top_is": "the highest point of a pull or a band, as no saddle converged", "neighbours_at_the_top_Å": "H 1.68, H 1.69, C 2.05, H 2.05, C 2.29, O 2.64", "next_site_eV": 2.05, "neighbours_there_Å": "H 1.66, H 1.68, C 1.92, O 2.21, O 2.25, H 2.44", "guest_moves_Å": 1.8, "film's_largest_move_Å": 2.3, "lesser_sites_passed": 2}, {"top_eV": 4.2, "top_is": "the highest point of a pull or a band, as no saddle converged", "neighbours_at_the_top_Å": "H 1.70, O 2.04, H 2.24, O 2.71", "next_site_eV": 2.88, "neighbours_there_Å": "H 1.71, H 2.15, O 2.17, O 2.42", "guest_moves_Å": 5.5, "film's_largest_move_Å": 5.6, "lesser_sites_passed": 4}], "film's_bonds_changed_at_the_end": {"made": {"C–H": 1}}, "lasting_change_in_the_film_eV": -0.79}}, "cell 2": {"search": "381 pulls (118 of them drawing together atoms of the film that had lost a bond) and 4 bands met 356 sites and 13 converged saddles, in 28,066 force calls, of which the last 15,134 gained little or nothing.", "barrier_eV": {"r²SCAN": 7.0, "r²SCAN+rVV10": 6.91, "PBEsol": 6.71, "HSE06": 7.4, "DD-PBE0": 7.85}, "r²SCAN": {"lowest_site": {"film's_bonds_changed": {"broken": {"C–H": 2}}, "neighbours_Å": "H 1.66, H 1.66, C 2.05, C 2.06, O 2.11, O 2.58", "guest's_Bader_charge_e": 1.83, "cell's_moment_μB": 1.0, "guest's_Hirshfeld_moment_μB": 0.86, "highest_filled_level": {"over_the_film's_valence_edge_eV": 0.93, "share_on_the_guest": 0.62}, "lowest_empty_level": {"over_the_film's_valence_edge_eV": 3.0, "share_on_the_guest": 0.56}, "film's_strain_energy_eV": 9.59, "atoms_within_3.6_Å_of_the_guest_xyz": "H -0.26 1.42 0.81; H 1.21 0.95 0.62; C 1.11 0.35 -1.69; C 0.85 -1.29 1.38; O -2.10 0.25 0.03; H 0.02 -1.98 1.61; O -1.40 -1.71 -1.33; H 1.18 -0.58 -2.26; H 1.09 -0.73 2.29; H 2.11 0.72 -1.47; Si -2.79 -0.87 -1.02; Si 0.33 1.57 -2.85; Si -2.75 1.68 0.77; O -1.29 1.35 -2.88; Si 2.27 -2.43 0.97; H -1.09 3.41 0.11"}, "highest_top": {"distance_from_the_lowest_site_Å": 7.7, "film's_bonds_changed_since_then": {"broken": {"Si–C": 1, "C–H": 2}, "made": {"C–H": 2}}, "neighbours_Å": "H 1.66, H 1.69, O 2.04, C 2.17, O 2.44", "guest's_Bader_charge_e": 1.72, "cell's_moment_μB": 1.0, "guest's_Hirshfeld_moment_μB": 1.31, "highest_filled_level": {"over_the_film's_valence_edge_eV": 0.7, "share_on_the_guest": 0.57}, "lowest_empty_level": {"over_the_film's_valence_edge_eV": 2.65, "share_on_the_guest": 0.42}, "film's_strain_energy_eV": 15.57, "atoms_within_3.6_Å_of_the_guest_xyz": "H -0.76 1.17 -0.90; H 0.17 0.40 1.63; O 1.51 -1.18 -0.69; C -1.57 -1.49 0.12; O 2.00 1.19 -0.73; H -2.32 -0.85 0.64; H 0.67 0.24 -2.57; H -1.95 1.93 0.48; Si 2.89 -0.17 -0.46; H 2.55 -0.04 1.98; H -2.09 1.28 2.14; H 0.41 -1.84 2.75; Si 1.33 -2.84 -1.22; H -3.32 0.58 -0.71; C 0.71 -0.52 -3.35; C -2.48 2.01 1.44; O 0.53 2.79 -2.15"}, "hops": [{"top_eV": 2.04, "top_is": "the highest point of a pull or a band, as no saddle converged", "neighbours_at_the_top_Å": "H 1.72, H 1.84, O 2.23, O 2.30, O 2.34", "next_site_eV": 0.31, "neighbours_there_Å": "H 1.68, C 2.14, O 2.25, O 2.25, O 2.39, H 2.50", "guest_moves_Å": 1.6, "film's_largest_move_Å": 4.2}, {"top_eV": 2.86, "top_is": "the highest point of a pull or a band, as no saddle converged", "neighbours_at_the_top_Å": "H 1.76, H 1.79, O 2.22, O 2.30, O 2.41", "next_site_eV": 0.1, "neighbours_there_Å": "H 1.67, H 1.68, C 2.02, C 2.08, O 2.12", "guest_moves_Å": 1.3, "film's_largest_move_Å": 4.0, "lesser_sites_passed": 2}, {"top_eV": 2.78, "top_is": "the highest point of a pull or a band, as no saddle converged", "neighbours_at_the_top_Å": "H 1.70, H 2.03, H 2.28, O 2.30, O 2.32, O 2.34", "next_site_eV": 0.19, "neighbours_there_Å": "H 1.64, H 1.66, C 2.07, C 2.08, O 2.10, O 2.46", "guest_moves_Å": 0.9, "film's_largest_move_Å": 2.3, "lesser_sites_passed": 1}, {"top_eV": 1.23, "neighbours_at_the_top_Å": "H 1.68, C 2.11, H 2.12, O 2.12, H 2.30, O 2.40", "next_site_eV": 0.19, "neighbours_there_Å": "H 1.64, H 1.66, C 2.07, C 2.07, O 2.10, O 2.46", "guest_moves_Å": 0.0, "film's_largest_move_Å": 3.1, "lesser_sites_passed": 2}, {"top_eV": 4.35, "top_is": "the highest point of a pull or a band, as no saddle converged", "neighbours_at_the_top_Å": "O 2.15, O 2.18, H 2.20, O 2.21", "next_site_eV": 0.06, "neighbours_there_Å": "H 1.68, H 1.69, C 1.82, H 1.93, O 2.11, O 2.29", "guest_moves_Å": 6.3, "film's_largest_move_Å": 3.4, "lesser_sites_passed": 11}, {"top_eV": 7.0, "top_is": "the highest point of a pull or a band, as no saddle converged", "neighbours_at_the_top_Å": "H 1.66, H 1.69, O 2.04, C 2.17, O 2.44", "next_site_eV": 3.1, "neighbours_there_Å": "H 1.69, H 1.70, C 1.73, O 2.15, O 2.23, O 2.27", "guest_moves_Å": 4.8, "film's_largest_move_Å": 7.0, "lesser_sites_passed": 4}], "film's_bonds_changed_at_the_end": {"broken": {"Si–C": 1, "C–H": 2}, "made": {"C–H": 2}}, "lasting_change_in_the_film_eV": -1.99}}, "cell 3": {"search": "554 pulls (169 of them drawing together atoms of the film that had lost a bond) and 13 bands met 460 sites and 14 converged saddles, in 32,932 force calls, of which the last 8,167 gained little or nothing.", "barrier_eV": {"r²SCAN": 2.6, "r²SCAN+rVV10": 2.56, "PBEsol": 2.3, "HSE06": 2.74, "DD-PBE0": 2.84}, "r²SCAN": {"lowest_site": {"film's_bonds_changed": {"broken": {"Si–C": 1, "C–H": 1}}, "neighbours_Å": "H 1.69, C 2.07, O 2.09, C 2.09, O 2.43", "guest's_Bader_charge_e": 1.6, "cell's_moment_μB": 1.0, "guest's_Hirshfeld_moment_μB": 0.84, "highest_filled_level": {"over_the_film's_valence_edge_eV": 0.66, "share_on_the_guest": 0.62}, "lowest_empty_level": {"over_the_film's_valence_edge_eV": 2.7, "share_on_the_guest": 0.6}, "film's_strain_energy_eV": 8.44, "atoms_within_3.6_Å_of_the_guest_xyz": "H 1.52 0.33 -0.66; C -0.61 -1.18 -1.58; O 1.21 -0.60 1.59; C -1.44 1.44 0.46; O -1.11 -1.38 1.66; Si 0.71 1.97 -1.41; H 0.23 -1.86 -1.78; H -2.20 0.96 1.08; H -0.74 -0.55 -2.47; H -0.97 2.26 1.03; H -1.51 -1.79 -1.43; Si 0.20 -1.45 2.67; Si -2.04 2.33 -1.06; Si 2.84 -0.05 1.72; O 1.61 2.95 -0.45; O -0.66 2.81 -1.80; O 2.72 1.52 1.48"}, "highest_top": {"distance_from_the_lowest_site_Å": 6.8, "film's_bonds_changed_since_then": {"broken": {"C–H": 2}, "made": {"Si–C": 1, "C–H": 1}}, "neighbours_Å": "H 1.67, H 1.68, H 1.85, O 2.15, C 2.22, H 2.23, O 2.49", "guest's_Bader_charge_e": 1.92, "cell's_moment_μB": 1.0, "guest's_Hirshfeld_moment_μB": 0.86, "highest_filled_level": {"over_the_film's_valence_edge_eV": 0.28, "share_on_the_guest": 0.56}, "lowest_empty_level": {"over_the_film's_valence_edge_eV": 1.92, "share_on_the_guest": 0.5}, "film's_strain_energy_eV": 11.92, "atoms_within_3.6_Å_of_the_guest_xyz": "H -0.21 -1.18 -1.17; H 0.84 1.46 -0.10; H -1.80 -0.42 0.18; O 1.28 -0.33 1.69; C 1.80 -0.16 -1.29; H -1.32 0.87 -1.57; C -2.05 0.43 -0.85; C -1.49 -1.25 1.40; O -0.40 1.44 1.99; H -0.70 -1.39 2.14; H 1.85 0.80 -1.84; H 1.66 -0.94 -2.04; H -2.58 -0.34 -1.42; H -2.24 -0.66 1.93; Si 1.05 1.03 2.67; H -0.43 3.05 -0.62; O 1.22 -2.76 0.90; Si 2.24 -1.75 1.62"}, "hops": [{"top_eV": 1.68, "top_is": "the highest point of a pull or a band, as no saddle converged", "neighbours_at_the_top_Å": "H 1.65, H 1.68, C 1.99, C 2.15, O 2.18, O 2.73", "next_site_eV": 0.44, "neighbours_there_Å": "H 1.66, H 1.67, C 2.08, C 2.14, O 2.18, O 2.27", "guest_moves_Å": 1.2, "film's_largest_move_Å": 5.0, "lesser_sites_passed": 6}, {"top_eV": 1.88, "neighbours_at_the_top_Å": "H 1.65, C 2.10, O 2.10, H 2.18, H 2.30", "next_site_eV": 0.54, "neighbours_there_Å": "H 1.64, H 1.67, C 2.17, C 2.19, O 2.24, O 2.29, O 2.31", "guest_moves_Å": 2.7, "film's_largest_move_Å": 5.0, "lesser_sites_passed": 6}, {"top_eV": 1.87, "neighbours_at_the_top_Å": "H 1.68, H 1.83, H 1.86, C 1.97, C 2.23, O 2.25, O 2.33, O 2.37", "next_site_eV": 0.54, "neighbours_there_Å": "H 1.67, H 1.68, C 2.09, C 2.18, O 2.26, O 2.27, O 2.51", "guest_moves_Å": 0.3, "film's_largest_move_Å": 3.0}, {"top_eV": 2.29, "top_is": "the highest point of a pull or a band, as no saddle converged", "neighbours_at_the_top_Å": "H 1.72, C 2.01, H 2.28, O 2.29, O 2.31", "next_site_eV": 0.11, "neighbours_there_Å": "H 1.66, H 1.68, C 2.13, O 2.16, C 2.18, O 2.34, O 2.35", "guest_moves_Å": 5.2, "film's_largest_move_Å": 3.7, "lesser_sites_passed": 7}, {"top_eV": 2.6, "neighbours_at_the_top_Å": "H 1.67, H 1.68, H 1.85, O 2.15, C 2.22, H 2.23, O 2.49", "next_site_eV": 0.99, "neighbours_there_Å": "H 1.67, H 1.68, C 2.12, C 2.12, O 2.17, O 2.28, O 2.73", "guest_moves_Å": 1.0, "film's_largest_move_Å": 3.3, "lesser_sites_passed": 7}, {"top_eV": 1.79, "top_is": "the highest point of a pull or a band, as no saddle converged", "neighbours_at_the_top_Å": "H 1.68, H 2.09, H 2.11, C 2.15, O 2.35, O 2.38", "next_site_eV": 1.08, "neighbours_there_Å": "H 1.68, H 2.04, O 2.10, C 2.12, H 2.27, H 2.38", "guest_moves_Å": 5.0, "film's_largest_move_Å": 4.4, "lesser_sites_passed": 3}], "film's_bonds_changed_at_the_end": {"broken": {"C–H": 2}, "made": {"Si–C": 1, "C–H": 2}}, "lasting_change_in_the_film_eV": -0.99}}}, "doubts": ["Some of these results are doubtful; see the notes after them."], "notes_on_the_results": {"doubts": ["The highest top in cell 1 is the highest point of a pull or a band, as no saddle converged, so it's rough.", "At the highest top in cell 2, the program questions the state or energy in PBEsol (changed_orbitals).", "The highest top in cell 2 is the highest point of a pull or a band, as no saddle converged, so it's rough."]}, "run_times": ["further relaxations at one charge, in r²SCAN at the searches' cutoff, in our DFT code, 3 runs (144 atoms): 233 to 282 s each on one H100.", "a stretch of the search for hops, in r²SCAN at the searches' cutoff, in our DFT code, 8 runs (144 atoms): 545 to 4,282 s each on one H100.", "searches for saddles and their ends with a learned potential, and not DFT, 6 runs (144 atoms): 978 to 1,364 s each on one shared H100.", "single points in r²SCAN, with the search for lower states, in our DFT code, 12 runs (143 to 144 atoms): 47 to 752 s each on 8 vCPUs (AMD EPYC 9755).", "single points in r²SCAN, then r²SCAN+rVV10, then PBEsol, with the search for lower states, in our DFT code, 6 runs (144 atoms): 156 to 239 s each on 8 vCPUs (AMD EPYC 9755, Intel Xeon 6975P-C).", "single points in HSE06, then DD-PBE0, with the search for lower states, in our DFT code, 6 runs (144 atoms): 27 to 42 s each on one H100.", "relaxations of the film with the guest taken out, in r²SCAN at the searches' cutoff, in our DFT code, 3 runs (143 atoms): 446 to 749 s each on 4 vCPUs (AMD EPYC 9755)."]}